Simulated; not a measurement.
{"material": "amorphous Hf₇₉Ta₂₁ oxide", "nominal_atomic_percent": {"Hf": 25.44, "O": 67.79, "Ta": 6.76}, "how_its_cells_were_made": "The learned potential PET-MAD-S 1.6 cooled 6 melts of about 99 atoms (starting temperature 4300 to 4500 K) at 94 to 290 K/ps, with its pressure corrected to DFT's, to 45% of their starting temperature, and then to 300 K in a few ps. VASP, in r²SCAN+rVV10 without spin, then relaxed each glass's atoms and volume at 0 K. Springs kept the hot anions from pairing. So fast a quench leaves more disorder than a real glass has, and the composition may really crystallise or unmix.", "cell": "Number 5 of 6. One cell's values scatter about the glass's.", "atoms_in_the_cell": {"Hf": 25, "O": 70, "Ta": 8}, "structure": {"method": "A learned potential's quench, last relaxed in r²SCAN+rVV10 by our DFT code.", "cubic_cell_side_angstrom": 10.905, "positions_angstrom": {"Hf": [[1.01, 2.59, 6.07], [6.78, 8.52, 8.97], [10.64, 2.33, 2.7], [2.22, 5.02, 3.28], [1.01, 5.85, 6.29], [3.51, 7.65, 4.67], [8.6, 5.71, 8.92], [7.93, 0.11, 10.7], [10.69, 8.22, 8.06], [6.91, 2.32, 8.9], [5.44, 4.22, 3.77], [7.28, 2.04, 5.16], [9.25, 8.22, 0.32], [9.85, 5.23, 1.47], [1.64, 10.77, 7.94], [2.97, 2.52, 0.76], [4.14, 1.6, 6.42], [7.01, 7.57, 3.1], [6.05, 5.21, 10.84], [0.8, 10.88, 0.74], [10.34, 7.54, 4.03], [8.87, 10.47, 3.44], [9.48, 0.97, 7.22], [3.43, 7.22, 8.5], [4.26, 10.59, 9.86]], "O": [[4.25, 1.29, 0.03], [8.68, 1.77, 3.5], [8.29, 0.13, 5.46], [2.84, 6.92, 6.49], [4.7, 9.37, 0.55], [8.65, 1.11, 9.08], [6.23, 6.85, 1.31], [10.67, 6.13, 8.34], [2.79, 7.97, 10.42], [1.38, 9.14, 1.49], [9.76, 4.11, 9.71], [6.75, 6.6, 9.37], [8.74, 6.0, 2.96], [4.63, 5.48, 8.07], [5.92, 0.56, 6.16], [6.26, 10.9, 9.39], [0.5, 4.1, 7.35], [10.37, 9.45, 4.21], [2.55, 0.62, 2.02], [7.61, 3.91, 4.49], [6.93, 9.54, 3.87], [3.67, 0.22, 7.94], [10.15, 5.5, 5.08], [2.89, 3.06, 7.12], [7.42, 9.08, 7.18], [4.5, 6.43, 10.53], [10.47, 10.13, 7.54], [5.06, 2.53, 8.17], [0.43, 4.3, 2.57], [6.4, 4.15, 1.76], [1.99, 10.88, 9.96], [0.44, 1.54, 7.88], [2.11, 3.26, 9.82], [2.77, 6.63, 1.83], [2.25, 5.51, 8.68], [0.87, 2.09, 0.97], [7.46, 9.06, 10.79], [8.35, 7.54, 4.85], [0.14, 8.06, 10.2], [0.72, 5.54, 0.09], [3.96, 5.59, 4.15], [8.86, 7.89, 8.98], [6.13, 2.13, 3.3], [8.73, 6.22, 0.12], [1.47, 6.77, 4.21], [7.19, 4.19, 9.47], [6.43, 6.01, 4.26], [10.02, 2.18, 5.71], [10.88, 7.62, 6.17], [4.03, 0.97, 4.4], [8.05, 5.54, 6.99], [1.21, 1.91, 4.01], [3.49, 3.64, 2.38], [10.49, 0.35, 2.37], [7.75, 0.39, 1.76], [1.8, 8.71, 8.11], [10.71, 7.15, 1.88], [9.1, 3.33, 1.58], [4.8, 8.68, 8.71], [4.99, 8.65, 5.68], [2.56, 9.38, 4.24], [4.48, 3.88, 10.47], [4.84, 7.94, 3.03], [5.33, 3.09, 5.45], [1.69, 4.3, 5.08], [8.65, 8.64, 2.27], [9.84, 10.25, 0.01], [7.77, 2.35, 7.09], [7.04, 2.03, 0.07], [2.1, 0.74, 6.02]], "Ta": [[8.26, 5.59, 5.15], [0.63, 4.46, 9.29], [6.5, 9.74, 5.73], [7.41, 2.38, 1.93], [2.45, 0.32, 3.89], [3.75, 3.99, 8.65], [4.4, 7.65, 1.12], [1.37, 7.45, 0.63]]}}, "density": {"method": "The volume that VASP's r²SCAN+rVV10 gave after the learned potential's quench.", "known_error": "It was 4% from the measured density (root mean square) in 45 oxide glasses and dense films.", "g_per_cm3": 9.0}, "thermal_conductivity": {"method": "Calculated by the harmonic theory of Allen and Feldman, in r²SCAN+rVV10 without spin, by our plane-wave PAW DFT code. That relaxed the cell's atoms again at its volume, to 0.003 eV/Å, and found its force constants by perturbation theory, at 500 eV and Γ. They were interpolated to 4×4×4 wavevectors, with the long-ranged forces of the Born charges. A mode's diffusivity sums its couplings to the others by the heat flux, and we gave that sum's delta function a Gaussian's standard deviation of 1.1 meV, which is four spacings of the lower half of the modes. The modes have Bose–Einstein statistics, and the structure is frozen at every temperature. Anharmonicity, the long free paths of sound waves, any electrons' heat and a film's interfaces are left out.", "known_error": "It usually reads low, and it failed its check on films. For about 55 bulk oxide glasses at room temperature, it gave a median 0.8 of the measured value, and 0.65 to 1.1 for eight in ten. About a quarter of those were measured as diffusivities, which we multiplied by our own heat capacities. For 19 oxide and nitride films the median was 0.8 too, but that range was 0.5 to 1.6, and it predicted the changes between one laboratory's films no better than assuming none. In–Zn and In–Ga–Zn oxides read 0.45 to 0.75, and no oxide of Hf or Zr could be checked. Other temperatures are nearly unchecked, and the cold values can be much lower still, as Si₃N₄'s was at 100 K.", "at_300_k_w_per_m_k": 0.787, "along_x_y_and_z_at_300_k_w_per_m_k": [0.764, 0.794, 0.804], "by_temperature_w_per_m_k": {"100 K": 0.387, "150 K": 0.532, "200 K": 0.644, "250 K": 0.727, "300 K": 0.787, "400 K": 0.864, "500 K": 0.908, "600 K": 0.934}}, "dielectric_response": {"method": "Perturbation theory in r²SCAN+rVV10 by our DFT code, on a shifted 2×2×2 mesh, with the ions' part from the harmonic modes at Γ. One soft mode can dominate that part in a cell.", "known_error": "These weren't themselves checked against measurements. In 356 oxide cells both constants were a median 2% above those of a method in VASP, whose static constant erred by about 25% against measured oxides. That one was 1.6 to 1.8 times too high for five of nine films with much La or Zr, and only 0.4 to 0.6 of the four highest measured constants, those of Nb₂O₅, SrTa₂O₆, LaLuO₃ and a bismuth borate.", "electronic_dielectric_constant": 4.35, "static_dielectric_constant": 19.9, "mean_born_charges_e": {"Hf": 5.13, "O": -2.47, "Ta": 5.59}}, "notes_on_the_results": {"remarks": ["1 of the 6 melts showed Bragg peaks at first, and ended amorphous only when cooled again, faster."]}, "run_times": ["r²SCAN+rVV10 relaxation, perturbation theory with a field and Allen–Feldman sums in our DFT code (103 atoms): 854 s on 16 vCPUs (AMD EPYC)."]}